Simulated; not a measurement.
{"formula": "KSr2ScCl8", "space_group": "P2/m", "property": "relaxed structure and formation energy", "method": {"name": "r²SCAN+rVV10", "program": "dft"}, "notes": ["A learned potential took the relaxation's first steps, and DFT finished it. No distortion of lower symmetry was looked for, except any that an order of spins or orbitals brings, so the crystal may be unstable against one.", "The hull is built from a list of measured and predicted phases of these elements, in the same method. Most of those were relaxed by a learned potential and then loosely by DFT, which in a few left the potential's cell as it was.", "In our tests the cohesive energies of 22 transition metals missed by 0.4 eV per atom on average, and a compound carries its elements' errors in proportion.", "A label such as Cl1 counts that element's sites, in the structure's order.", "Our list of phases has no other structure of this formula, so none was compared.", "The gap of a halide in r²SCAN+rVV10 is typically 25 to 35% too narrow, by our tests."], "structure": {"cell": {"a": 6.286, "b": 8.765, "c": 6.512, "beta": 89.87}, "sites": [["K", "1a", 0, 0, 0], ["Sr", "2l", 0.5, 0.2532, 0.5], ["Sc", "1b", 0, 0.5, 0], ["Cl", "2m", 0.2565, 0, 0.6262], ["Cl", "2n", 0.2339, 0.5, 0.6787], ["Cl", "4o", 0.2293, 0.2968, 0.1451]], "relaxed_in": "r²SCAN+rVV10", "before_relaxation": {"source": "a calculated one from the Alexandria database", "space_group": "P2/m", "cell": {"a": 6.426, "b": 8.929, "c": 6.632, "beta": 90.09}, "sites": [["K", "1a", 0, 0, 0], ["Sr", "2l", 0.5, 0.2555, 0.5], ["Sc", "1b", 0, 0.5, 0], ["Cl", "2m", 0.2674, 0, 0.6298], ["Cl", "2n", 0.2505, 0.5, 0.6948], ["Cl", "4o", 0.2144, 0.2988, 0.1592]]}}, "values": {"formation_energy_eV_per_atom": -2.628, "energy_above_hull_meV_per_atom": 73, "cohesive_energy_eV_per_atom": 4.25, "band_gap_eV": 4.11, "gap_is_direct": false, "least_direct_gap_eV": 4.15, "density_g_per_cm3": 2.51, "volume_Å3_per_atom": 29.9, "magnetic_order": "none", "dimensions_of_bonding": 3, "is_polar": false, "nearest_neighbours_Å": {"Sc–Cl": 2.48, "Sr–Cl": 2.82, "K–Cl": 2.92}, "neighbours": {"K": "6 Cl (2 at 2.92 and 4 at 3.12 Å) [KCl₆ octahedron, angles 67 to 113°]", "Sr": "6 Cl (2 at 2.82, 2 at 2.90 and 2 at 2.97 Å) [SrCl₆ octahedron, angles 76 to 101°]", "Sc": "6 Cl (4 at 2.48 and 2 at 2.55 Å) [ScCl₆ octahedron]", "Cl1": "2 Sr at 2.82 Å and 1 K at 2.92 Å", "Cl2": "1 Sc at 2.55 Å and 2 Sr at 2.97 Å", "Cl3": "1 Sc at 2.48 Å, 1 Sr at 2.90 Å and 1 K at 3.12 Å"}, "lowest_mixture_of_other_formulas": [{"formula": "SrCl2", "space_group": "Pnma", "share_of_atoms": 0.5, "formation_energy_eV_per_atom": -2.932, "structure_is_by_analogy": true}, {"formula": "K3ScCl6", "space_group": "P2_1/c", "share_of_atoms": 0.278, "formation_energy_eV_per_atom": -2.438, "structure_is_from": "the Materials Project"}, {"formula": "ScCl3", "space_group": "R-3", "share_of_atoms": 0.222, "formation_energy_eV_per_atom": -2.51, "structure_is_from": "the Materials Project"}], "energy_above_that_mixture_meV_per_atom": 73}, "notes_on_the_results": {"notes": ["Through its 6 Cl, Sr shares edges with 2 Sr, and corners with 4 Sc. Through its 6 Cl, Sc shares corners with 8 Sr. That count leaves out K.", "The formation energy is relative to bcc K, fcc Sr (ferromagnetic in r²SCAN+rVV10, unlike the real metal; the moments lower that metal by about 8 meV per Sr atom), hcp Sc (ferromagnetic in r²SCAN+rVV10, unlike the real metal; the moments lower that metal by about 40 meV per Sc atom) and Cl₂ molecules.", "The SrCl₂ in the mixture lies 9 meV per atom below a measured form, which is in space group Fm-3m (COD 1541509).", "No moments survive from a start with parallel spins.", "The band gap is indirect, from Γ to the zone-boundary point k = (0.5, 0.5, 0.5). The least direct gap lies at the zone-boundary point k = (0, 0.5, 0). Here k is in the reciprocal axes of the conventional cell."], "on_the_method": {"known_error": "On compounds with a large volume per atom in our tests, it missed measured formation enthalpies by 0.06 eV per atom and volumes by 1.7% on average. Its competing phases and elements may have used any of our builds. Put on one zero, their energies agreed within 0.13 meV per atom in nine of ten, but about one magnetic run in fifty ended in another state."}}, "run_times": {"relaxation_and_ground_state": ["The learned potential PET-MAD, first guess at the structure, which DFT may not use (12 atoms): 12 s on 4 vCPUs (AMD EPYC).", "r²SCAN+rVV10 single point (12 atoms, 36 k-points, spin-polarised): 24 s on 4 vCPUs (Intel Xeon).", "r²SCAN+rVV10 single point (12 atoms, 96 k-points): 8 s on 16 vCPUs (Intel Xeon).", "r²SCAN+rVV10 relaxation (12 atoms, 36 k-points, 5 steps): 11 s on 16 vCPUs (Intel Xeon).", "r²SCAN+rVV10 single point with band energies, 2 runs (12 atoms, 36 k-points): 6 s (bands at 24 k-points) and 18 s (bands at 89 k-points) on 16 vCPUs (Intel Xeon).", "Together these used 14 vCPU-minutes."]}}